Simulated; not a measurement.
{"formula": "Cs2SO4", "space_group": "Pnma", "property": "the optical frequencies, with the atoms that move in each", "method": {"name": "lattice dynamics at Γ, starting from the crystal as relaxed in LDA", "program": "our DFT code", "run_in": "LDA", "as_run": ["Our DFT code calculated the vibrations at Γ by perturbation theory in LDA, for the relaxed crystal."], "in_general": "The harmonic frequencies at the zone centre of the primitive cell are calculated in the ground state's own method and magnetic order, for a metal or an insulator. They leave out the longitudinal shift, anharmonicity and the rest of the zone, so they can't show that a crystal is stable. Against 15 or more crystals' measurements, r²SCAN's and HSE06's highest frequency was typically 2 or 3% off, more if soft. Our DFT code gives the force constants, or VASP the forces on displaced atoms, from which our own scripts take them. The scripts impose the crystal's symmetry and the acoustic sum rule, and find the modes."}, "notes": ["Our DFT code calculated the vibrations at Γ by perturbation theory in LDA, for the relaxed crystal."], "structure": {"cell": {"a": 7.994, "b": 6.075, "c": 10.634}, "sites": [["Cs", "4c", 0.0147, 0.25, 0.1993], ["Cs", "4c", 0.3254, 0.25, 0.9076], ["S", "4c", 0.2587, 0.25, 0.5821], ["O", "4c", 0.2022, 0.25, 0.4489], ["O", "4c", 0.4436, 0.25, 0.5889], ["O", "8d", 0.1919, 0.0506, 0.6453]], "relaxed_in": "LDA", "starting_structure": "a measured one from the Crystallography Open Database"}, "values": {"lowest_optical_vibration_at_Γ_in_cm⁻¹": 41, "highest_vibration_at_Γ_without_the_longitudinal_shift_in_cm⁻¹": 1136}, "notes_on_the_results": {"notes": ["Optical vibrations at Γ in cm⁻¹, each with the element that has the largest share of its kinetic energy: 41 (78% Cs), 47 (86% Cs), 51 (78% Cs), 53 (85% Cs), 55 (90% Cs), 57 (89% Cs), 58 (92% Cs), 58 (90% Cs), 61 (86% Cs), 62 (97% Cs), 62 (98% Cs), 63 (86% Cs), 64 (98% Cs), 67 (92% Cs), 70 (100% Cs), 73 (95% Cs), 74 (83% Cs), 75 (95% Cs), 76 (97% Cs), 88 (89% Cs), 90 (87% Cs), 93 (73% O), 93 (76% O), 106 (78% O), 106 (76% O), 108 (66% O), 110 (79% O), 113 (69% O), 116 (91% O), 118 (98% O), 119 (62% O), 120 (94% O), 121 (90% O), 122 (56% O), 123 (50% O), 127 (97% O), 130 (72% O), 130 (63% O), 131 (78% O), 132 (66% O), 134 (74% O), 135 (75% O), 138 (82% O), 139 (65% O), 148 (68% O), 423 (100% O), 427 (100% O), 427 (100% O), 430 (100% O), 430 (100% O), 431 (100% O), 432 (100% O), 433 (100% O), 581 (77% O), 582 (77% O), 585 (78% O), 585 (77% O), 586 (77% O), 586 (77% O), 587 (77% O), 588 (77% O), 589 (78% O), 590 (80% O), 591 (78% O), 598 (80% O), 962 (100% O), 962 (100% O), 962 (100% O), 962 (100% O), 1081 (55% O), 1087 (55% O), 1087 (55% O), 1088 (55% O), 1088 (55% O), 1090 (55% O), 1090 (55% O), 1100 (56% O), 1112 (55% O), 1116 (55% O), 1134 (55% O), 1136 (55% O). In a polar crystal these are the transverse frequencies.", "Each element's frequency in cm⁻¹, if one of its atoms moved in every primitive cell, all in step, with the other atoms held, as a root mean square over sites and directions: Cs 73, S 792 and O 589. The root mean square of all the frequencies at Γ, with the three acoustic ones as zero, is 538 cm⁻¹."]}, "run_times": {"this_calculation": ["Our DFT code, LDA DFPT Γ-point phonons with their ground state (28 atoms, 24 k-points): 2.8 min on 16 vCPUs (AMD EPYC)."]}}